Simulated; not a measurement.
{"what": "The passage of one Pd atom through monolayer 1T-PtSe₂ with no defect.", "series": ["Metals through monolayer 1T-PtSe₂ with no defect (the metal changes)", "Pd through openings in monolayer 1T-PtSe₂ (the opening changes)", "Pd through sheets with no defect (the sheet changes)"], "method": "Plane-wave PAW DFT in our DFT code, with a smooth cutoff about 570 eV, Gaussian smearing of 0.01 eV, a dipole correction and a search for lower electronic states at each minimum and top. Structures, and every value that names no other method, are from r²SCAN+rVV10 on Γ alone, at its own lattice constant. The values of HSE06+rVV10, rev-vdW-DF2, RPBE are single points at those structures, and not their own minima or saddles. HSE06's rVV10 has our DFT code's own fitted damping. RPBE has no dispersion. Each value under energies includes the change that r²SCAN+rVV10 gave on a Γ-centred 3×3 k-mesh. The periodic cell is neutral, with one guest, and the sheet free-standing, with no substrate, metal film or field. Energies are static, with no zero-point or thermal terms, and with collinear spin and no spin–orbit coupling.", "search": "The learned potential PET-MAD-S 1.6 proposed the structures: it dropped the atom on up to ten spots of each face (or of one, where they're alike) and put it at 16 random places in the sheet, all within 2.4 Å of the cell's middle, and relaxed 8 ways through, of which 2 had their minima relaxed in DFT. The minima and tops given here were then relaxed in r²SCAN+rVV10, with every atom free and the cell fixed, the tops by a climbing elastic band. The atom was also dropped on any of the usual sites that those lacked in r²SCAN+rVV10 itself. The path is the lowest over all those hops, which may be joined through copies by symmetry. Hops that looked far lower than the highest weren't climbed. No path was tried on which the atom stays behind in place of one of the sheet's, so a lower route may exist.", "lab_check": "The barriers are unchecked, as we found no measured one for a metal's passage through a known opening. Against related measurements, mostly on supported sheets or bulk crystals, r²SCAN+rVV10 missed two of our marks. Taking a top under the free atom's energy plus 0.3 eV as passable, it gave 4 of 5 reported outcomes (3 of them inferred with DFT's help), but not the only one that was blocked, Au at bilayer silica. For K on graphene it gave a binding 46% (0.46 eV) stronger, and a height just over 7% lower, than those on graphite, against marks of 25% and 7%. It met our marks on 6 bond lengths in graphene's holes (1.2% off on average; 4 are EXAFS fits of N-doped carbon powders) and on adatoms' sites and magnetism (5 of 6 right, but not Co's site).", "known_errors": "The search can miss a lower path or minimum. A second one, with other random starts and twice the effort, moved 5 of 58 random cases' barriers by over 0.1 eV: one down by 0.4 eV (53%), and four up by 8 to 14%. Another learned potential led DFT to a barrier over 0.1 eV lower in 2 of 27 (by 4 to 5%), and to such a deeper minimum in 1 of 28 (by 7% of its binding). Cells about twice as large moved 10 barriers by 0.05 eV on average (1.5% of their mean, but 45% of the smallest), and their binding energies by up to 7%, though the cases that depend most on the k-mesh weren't among them. In 4 cases VASP, on the same structures, differed by up to 0.02 eV in the barrier (at most 8%) and up to 0.13 eV in the binding energy (29% of that one).", "definitions": "A minimum counts if the guest has pulled none of the sheet's atoms from its place, or else only where no other was found. A landing is the lowest such one that an atom dropped from that side relaxed into, which can lie within the sheet, or at which the proposed paths stopped at over 1.8 Å from the middle on that side, if the way from there has the same top. A barrier is the path's top over that landing, so it leaves out the energy to get away again afterwards. The binding energy is the free atom's and the empty sheet's, less that of the deepest minimum that counts, which needn't lie on the path. A height is over the sheet's middle plane, as that lies about the atom. The solid metal is fcc Pd.", "empty_sheet": {"cell": "Pt16Se32", "unstrained_lattice_constant_A": 3.684, "faces_are_alike": true, "widest_straight_channel_radius_to_the_nuclei_A": 1.22, "cell_moment_muB": {"r²SCAN+rVV10": 0.0, "HSE06+rVV10": 0.0, "rev-vdW-DF2": 0.0, "RPBE": 0.0}, "highest_filled_and_lowest_empty_level_from_the_upper_vacuum_eV": {"r²SCAN+rVV10": [-5.87, -4.3], "HSE06+rVV10": [-6.06, -4.14]}}, "free_atom_moment_muB": {"r²SCAN+rVV10": 0.0, "HSE06+rVV10": 0.0, "rev-vdW-DF2": 0.0, "RPBE": 0.0}, "energies": {"barrier_from_above_eV": {"HSE06+rVV10": 2.6, "rev-vdW-DF2": 2.14, "RPBE": 2.33}, "binding_energy_eV": {"r²SCAN+rVV10": 2.71, "HSE06+rVV10": 2.2, "rev-vdW-DF2": 2.43, "RPBE": 1.72}, "top_over_the_free_atom_eV": {"HSE06+rVV10": 0.4, "rev-vdW-DF2": -0.3, "RPBE": 0.61}, "deepest_minimum_over_the_solid_metal_eV": {"r²SCAN+rVV10": 1.73}}, "rates": {"about": "log₁₀ of the passages a second of an atom at the upper landing, by Arrhenius's law with an assumed, and not calculated, attempt frequency of 10¹³ per second. It leaves out getting away on the far side, and the atom's leaving by easier ways.", "at_100_C": {"r²SCAN+rVV10": -18.7, "HSE06+rVV10": -22.1, "rev-vdW-DF2": -15.9, "RPBE": -18.5, "spread_in_decades": 6.2}, "at_400_C": {"r²SCAN+rVV10": -4.6, "HSE06+rVV10": -6.5, "rev-vdW-DF2": -3.0, "RPBE": -4.4, "spread_in_decades": 3.4}}, "landing_from_above": {"height_A": 2.78, "nearest_neighbours_A": {"Se": [2.53, 2.53, 2.53], "Pt": [2.82]}, "guest_hirshfeld_moment_muB": 0.0, "guest_bader_charge_e": 0.13, "largest_move_of_a_sheet_atom_A": 0.1, "cell_moment_muB": {"r²SCAN+rVV10": 0.0, "HSE06+rVV10": 0.0, "rev-vdW-DF2": 0.0, "RPBE": 0.0}, "highest_filled_and_lowest_empty_level_from_the_upper_vacuum_eV": {"r²SCAN+rVV10": [-5.31, -4.43], "HSE06+rVV10": [-5.61, -4.29]}}, "top_of_the_path": {"nearest_neighbours_A": {"Se": [2.48, 2.54], "Pt": [2.61, 2.64, 2.77]}, "guest_hirshfeld_moment_muB": 0.0, "guest_bader_charge_e": 0.15, "sheet_bonds_opened": ["Pt–Se from 2.51 to 4.12 Å", "Pt–Se from 2.51 to 3.48 Å", "Pt–Se from 2.51 to 3.05 Å", "Pt–Se from 2.51 to 3.70 Å", "Pt–Se from 2.51 to 3.88 Å"], "sheet_bonds_made": ["Pt–Pt from 3.68 to 2.70 Å", "Se–Se from 3.69 to 2.48 Å"], "largest_move_of_a_sheet_atom_A": 1.35, "cell_moment_muB": {"r²SCAN+rVV10": 0.0, "HSE06+rVV10": 0.0, "rev-vdW-DF2": 0.0, "RPBE": 0.0}, "highest_filled_and_lowest_empty_level_from_the_upper_vacuum_eV": {"r²SCAN+rVV10": [-5.37, -4.87], "HSE06+rVV10": [-5.64, -4.71]}, "energy_of_bending_the_sheet_alone_eV": 4.95}, "path": {"about": "From above to below, in r²SCAN+rVV10, without the finer mesh. Energies count from the landing from above, and the images' include the smearing's entropy.", "steps": [{"minimum_eV": 0.0, "height_A": 2.78, "nearest_neighbours_A": {"Se": [2.53, 2.53, 2.53], "Pt": [2.82]}}, {"hop": "climbed", "top_eV": 1.91, "images_height_A": [2.78, 1.68, 1.51, 0.99, -0.31, -0.22, -0.98, -1.87, -2.78], "images_eV": [0.0, 0.41, 0.54, 1.51, 1.91, 1.3, 1.16, 0.48, 0.0], "images_cell_moment_muB": [0, 0, 0, 0, 0, 0, 0, 0, 0]}, {"minimum_eV": 0.0, "height_A": -2.78, "nearest_neighbours_A": {"Se": [2.53, 2.53, 2.53], "Pt": [2.82]}}], "higher_paths_tops_eV": [1.95]}, "structures": {"about": "Cartesian positions in Å, from r²SCAN+rVV10, of the guest and of 24 of the sheet's atoms about its way.", "cell": [[14.737, 0.0, 0.0], [-7.368, 12.763, 0.0], [0.0, 0.0, 17.0]], "empty": ["Pt -0.92 1.60 0.00", "Se 0.92 0.53 1.33", "Se -0.92 -0.53 -1.33", "Pt -2.76 4.79 0.00", "Se -0.92 3.72 1.33", "Se -2.76 2.66 -1.33", "Pt 0.92 -1.60 0.00", "Se 2.76 -2.66 1.33", "Se 0.92 -3.72 -1.33", "Pt 2.76 1.60 0.00", "Se 2.76 -0.53 -1.32", "Pt 0.92 4.79 0.00", "Se 2.76 3.72 1.33", "Se 0.92 2.66 -1.33", "Se -6.45 0.53 1.33", "Se -4.61 -2.66 1.32", "Pt -4.61 1.60 0.00", "Se -2.76 0.53 1.33", "Se -4.61 -0.53 -1.33", "Se -4.61 3.72 1.33", "Pt -0.92 -4.79 0.00", "Pt -2.76 -1.60 0.00", "Se -0.92 -2.66 1.33", "Se -2.76 -3.72 -1.33"], "landing_from_above": ["Pd -0.92 1.59 2.73", "Pt -0.92 1.60 -0.10", "Se 0.91 0.54 1.34", "Se -0.92 -0.56 -1.35", "Pt -2.77 4.79 0.01", "Se -0.92 3.71 1.34", "Se -2.79 2.68 -1.35", "Pt 0.92 -1.60 0.01", "Se 2.76 -2.66 1.33", "Se 0.92 -3.72 -1.33", "Pt 2.77 1.60 0.01", "Se 2.75 -0.53 -1.31", "Pt 0.93 4.79 0.01", "Se 2.77 3.73 1.34", "Se 0.95 2.68 -1.35", "Se -6.45 0.53 1.33", "Se -4.61 -2.66 1.33", "Pt -4.61 1.60 0.01", "Se -2.75 0.54 1.34", "Se -4.60 -0.53 -1.31", "Se -4.61 3.73 1.34", "Pt -0.92 -4.79 0.00", "Pt -2.76 -1.60 0.01", "Se -0.92 -2.67 1.34", "Se -2.76 -3.72 -1.33"], "top_of_the_path": ["Pd -2.05 0.80 -0.08", "Pt -0.23 2.46 0.77", "Se 1.04 0.48 1.23", "Se -0.98 -0.80 -1.64", "Pt -2.88 4.77 0.18", "Se -1.76 3.65 2.15", "Se -2.98 2.79 -1.35", "Pt 0.91 -1.58 -0.19", "Se 2.73 -2.63 1.24", "Se 0.94 -3.76 -1.45", "Pt 2.90 1.53 -0.07", "Se 2.85 -0.57 -1.44", "Pt 1.03 4.71 -0.03", "Se 2.88 3.68 1.27", "Se 1.01 2.59 -1.30", "Se -6.47 0.48 1.36", "Se -4.54 -2.68 1.28", "Pt -4.69 1.65 0.06", "Se -2.77 1.39 2.08", "Se -4.61 -0.50 -1.30", "Se -4.85 3.78 1.36", "Pt -0.93 -4.81 -0.13", "Pt -2.76 -1.74 -0.21", "Se -0.91 -2.66 1.16", "Se -2.82 -3.89 -1.46"]}, "run_times": ["relaxation with r²SCAN+rVV10 in our DFT code (3 atoms): 9 s on 8 vCPUs (AMD EPYC).", "starting structures, relaxed by the learned potential PET-MAD-S 1.6 (48 atoms): 30 s on 4 vCPUs (AMD EPYC).", "r²SCAN+rVV10 relaxations in our DFT code, with searches for lower electronic states, 7 runs (48 to 49 atoms): 60 to 152 s each on 16 vCPUs (AMD EPYC).", "a search for resting places and paths, by the learned potential PET-MAD-S 1.6 (49 atoms): 647 s on 8 vCPUs (AMD EPYC).", "r²SCAN+rVV10 climbing elastic band in our DFT code, with a search for lower electronic states at its top, 2 runs (49 atoms): 840 to 1,252 s each on 16 vCPUs (AMD EPYC).", "single points in our DFT code, with searches for lower electronic states, by r²SCAN+rVV10, rev-vdW-DF2, RPBE, 4 runs (1 to 49 atoms): 215 to 797 s each on 16 vCPUs (AMD EPYC).", "HSE06+rVV10 single point in our DFT code, started from r²SCAN+rVV10's, with searches for lower electronic states, 3 runs (1 to 49 atoms): 27 to 50 s each on one H200.", "single points in our DFT code, with searches for lower electronic states, by r²SCAN+rVV10 (48 atoms): 209 s on 16 vCPUs (AMD EPYC).", "HSE06+rVV10 single point in our DFT code, started from r²SCAN+rVV10's, with searches for lower electronic states (48 atoms): 31 s on one H100.", "r²SCAN+rVV10 relaxation of the solid metal in our DFT code (1 atoms): 14 s on 8 vCPUs (AMD EPYC)."]}